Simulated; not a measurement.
{"formula": "SrMg2FeH8", "space_group": "P-3m1", "property": "electronic permittivity and Born charges", "method": {"name": "HSE06 perturbation theory, with the ions held, on the structure from r²SCAN", "program": "dft", "known_error": "In our tests of HSE06 on 19 crystals without moments, the electronic permittivity was typically 2% from the measured one, and at worst 35% too low."}, "notes": ["The indices and the reflectance, at normal incidence, hold well below the gap and above the vibrations, and the polarisability is by Clausius and Mossotti's relation. A single permittivity is a mean over directions, and the single index and the reflectance follow from the mean electronic permittivity. The principal indices are listed lowest first, and the birefringence is their spread.", "Tensors have x along a and y in the plane of a and b, and a Born tensor is that of the atom at its site's listed position, with a row for each direction of the field. An element's sites are numbered in the structure's order.", "The structure's stability wasn't tested in HSE06.", "The remaining notes are on the crystal's structure and ground state.", "The gap in r²SCAN is typically 20 to 30% too narrow, by our tests."], "values": {"electronic_permittivity": 4.01, "refractive_index": 2.0, "principal_refractive_indices": [1.966, 2.019, 2.019], "birefringence": 0.053, "reflectance_below_the_gap": 0.111, "electronic_polarisability_Å3_per_formula_unit": 13.5, "electronic_permittivity_tensor": [[4.08, 0, 0], [0, 4.08, 0], [0, 0, 3.87]], "born_charges_e": [{"site": "Sr", "mean": 2.33, "tensor": [[2.07, 0, 0], [0, 2.07, 0], [0, 0, 2.83]]}, {"site": "Mg", "mean": 1.95, "tensor": [[2.14, 0, 0], [0, 2.14, 0], [0, 0, 1.57]]}, {"site": "Fe", "mean": -2.32, "tensor": [[-2.49, 0, 0], [0, -2.49, 0], [0, 0, -1.96]]}, {"site": "H1", "mean": -1.0, "tensor": [[-0.98, 0, 0], [0, -0.98, 0], [0, 0, -1.04]]}, {"site": "H2", "mean": -0.32, "tensor": [[-0.43, 0.2, -0.29], [0.2, -0.2, 0.17], [-0.21, 0.12, -0.32]]}]}, "structure": {"cell": {"a": 4.468, "c": 6.539}, "sites": [["Sr", "1a", 0, 0, 0], ["Mg", "2d", "1/3", "2/3", 0.3791], ["Fe", "1b", 0, 0, 0.5], ["H", "2d", "1/3", "2/3", 0.0882], ["H", "6i", 0.1611, 0.8389, 0.643]], "relaxed_in": "r²SCAN", "starting_structure": "a calculated one from the Materials Project"}, "ground_state": {"method": "r²SCAN", "program": "dft", "energy_above_hull_meV_per_atom": 0, "magnetic_order": "none"}, "run_times": {"this_property": ["HSE06 single point (12 atoms, 48 k-points): 8 s on 16 vCPUs (AMD EPYC).", "HSE06 DFPT permittivity and Born charges with their ground state (12 atoms, 48 k-points, further k-points of its own for the field's response): 28 s on 16 vCPUs (AMD EPYC).", "Together these used 9.6 vCPU-minutes."]}}